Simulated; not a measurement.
{"formula": "Hf9InSn2", "space_group": "P4/mmm", "property": "Bader charges", "method": {"name": "r²SCAN, with Bader's analysis of the density", "program": "our DFT code", "known_error": "In our tests on over 100 crystals, our DFT code's and VASP's mean charges of an element differed by 0.01 e in the median, and by about 0.3 e at most, in perchlorates, where our DFT code's match a calculation with all the electrons."}, "notes": ["Sites are numbered by element in the order of the structure's list, and are given only where an element's atoms differ by 0.05 e or more.", "A Bader charge is not an oxidation state: in a salt it's usually smaller, and in an alloy it also counts how the atoms share the space.", "Our own script averages the atoms' charges, and gives any maximum of the density on a bond between two like atoms of a non-metal or metalloid to those atoms.", "Electrons between the atoms, as in an electride, count as an atom's unless the density has a maximum there.", "The values leave out spin–orbit coupling."], "structure": {"cell": {"a": 4.412, "c": 13.267}, "sites": [["Hf", "1a", 0, 0, 0], ["Hf", "2e", 0, 0.5, 0.5], ["Hf", "2g", 0, 0, 0.3325], ["Hf", "4i", 0, 0.5, 0.1667], ["In", "1c", 0.5, 0.5, 0], ["Sn", "2h", 0.5, 0.5, 0.3345]], "relaxed_in": "r²SCAN", "starting_structure": "a calculated one from the Alexandria database"}, "values": {"mean_charges_e": {"Hf": 0.48, "In": -1.31, "Sn": -1.52}, "charges_of_unlike_sites_e": {"Hf1": 0.46, "Hf2": 0.53, "Hf3": 0.5, "Hf4": 0.46}, "mean_basin_volumes_Å3": {"Hf": 19.5, "In": 26.3, "Sn": 28.2}}, "ground_state": {"method": "r²SCAN", "program": "our DFT code", "energy_above_hull_meV_per_atom": 17, "magnetic_order": "none"}, "run_times": {"this_property": ["Our DFT code, r²SCAN single point with Bader charges (12 atoms, 384 k-points): 35 s on 4 vCPUs (AMD EPYC)."]}}